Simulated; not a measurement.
{"formula": "CaAl4S7", "space_group": "Pmn2_1", "property": "point defect", "of": {"defect": "F on S's site", "site": ["S", "4b", 0.1191, 0.3064, 0.3114]}, "method": {"name": "HSE06 supercell at one k-point, with the atoms held where r²SCAN left them after a search in PBEsol, and corrected for its size", "program": "VASP 6.6.1, with our DFT code for the band gap and the permittivities, and pydefect 0.10.1 for the correction"}, "notes": ["Only the nearest neighbours are listed, so longer bonds may be left out.", "The remaining notes are on the crystal's structure and ground state.", "The gap in r²SCAN is typically 20 to 30% too narrow, by our tests."], "caution": "Some of these results are doubtful; see the notes after them.", "structure": {"cell": {"a": 15.119, "b": 6.263, "c": 6.065}, "sites": [["Ca", "2a", 0, 0.0793, 0], ["Al", "4b", 0.1203, 0.6522, 0.2228], ["Al", "4b", 0.2493, 0.8352, 0.7341], ["S", "2a", 0, 0.812, 0.3603], ["S", "4b", 0.1184, 0.7286, 0.8612], ["S", "4b", 0.1191, 0.3064, 0.3114], ["S", "4b", 0.2448, 0.8176, 0.3543]], "relaxed_in": "r²SCAN", "starting_structure": "a guess, made by putting other elements into another crystal's structure, and relaxing or resizing it with learned potentials"}, "values": {"host_band_gap_eV": 4.52, "stable_charges": [1, -1], "transition_levels": [{"charges": "+1/-1", "above_valence_band_eV": 2.88, "below_conduction_band_eV": 1.64}]}, "ground_state": {"method": "r²SCAN", "program": "our DFT code", "energy_above_hull_meV_per_atom": 53, "magnetic_order": "none"}, "notes_on_the_results": {"notes": ["Charges from +1 to −1 were calculated, in a supercell of 96 atoms whose images lie 12.5 Å apart. There, at one mean-value k-point, away from Γ, VASP relaxed 13 defect structures with PBEsol, and then, with r²SCAN, the best at each charge that the defect held. A relaxation stops, often at its first step in the second functional, once it is predicted to gain under 4 meV more in the first or 8 meV in the second, and that gain is counted. One that runs out of steps may have up to 50 meV left. The size correction (after Kumagai and Oba) uses a static permittivity of 6.9 to 8.2 by axis. Of three sites it is on the one that is lowest at a charge of +1, by 0.13 and 0.92 eV in PBEsol. Its other charges were started only there, and on another site its levels may differ. Of the four sites that S has, only three were calculated.", "VASP then ran HSE06 on three of the defect's structures and on the perfect cell, with the atoms held. Those are the states that were stable in r²SCAN or might become so, and the hybrid hasn't tested any other charge. The valence-band top is the perfect cell's highest level, moved by r²SCAN's step from its k-point to the true top, and the gap of 4.5 eV is HSE06's by our DFT code.", "As the Fermi level rises through the gap, the defect's charge goes from +1 to −1. (+1/−1) lies 2.88 eV above the valence-band top and 1.64 eV below the conduction-band bottom. It takes more than one electron at once (negative U), and there the charge 0 lies 0.76 eV higher.", "Counting from the valence-band top, the study from r²SCAN's energies, in the same gap, has (+1/−1) at 2.92 eV.", "At a charge of +1, it has 2 Al at 1.83 Å, where S had 2 Al at 2.23 Å and 1 Ca at 2.97 Å (of which 1 Ca is now 4.47 Å away), and lies 0.9 Å off the site, and one Ca atom has moved 0.9 Å away from the defect's site. At a charge of −1, it has 1 Al at 1.80 Å and 1 Ca at 2.16 Å, where S had 2 Al at 2.23 Å and 1 Ca at 2.97 Å (of which 1 Al is now 3.17 Å away), and lies 1.9 Å off the site, and one Al atom has moved 0.8 Å towards the defect's site.", "HSE06 often makes so wide a gap too narrow, by a few tenths of an eV or, in the widest, by over 2 eV, so levels may lie further from one edge or both than is given, and one just inside the true gap may be missed."], "on_the_method": {"known_error": "Twenty donors' levels were 0.13 eV from measured ones on average, but the eight deeper than 0.1 eV were 0.3 off and the worst 1.2."}}, "run_times": {"this_property": ["Our DFT code, r²SCAN single point (24 atoms, 18 k-points): 22 s on 4 vCPUs (AMD EPYC).", "Our DFT code, HSE06 single point with band energies (24 atoms, 12 k-points, bands at 5 k-points): 2.7 min on 16 vCPUs (AMD EPYC).", "Our DFT code, r²SCAN single point with band energies (24 atoms, 36 k-points, bands at 4 k-points): 35 s on 4 vCPUs (AMD EPYC).", "Our DFT code, r²SCAN DFPT Γ-point phonons, permittivity and Born charges with their ground state (24 atoms, 18 k-points, further k-points of its own for the field's response): 76 s on 16 vCPUs (AMD EPYC).", "pydefect, finite-size charge corrections, 14 runs: 2 to 4 s each on 4 vCPUs (AMD EPYC), summing to 31 s.", "Its runs, timed or not, include those on the perfect crystal, and the semilocal search for the defect's structures."]}}